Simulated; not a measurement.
{"formula": "LuCu4Al8", "space_group": "I4/mmm", "property": "orbital make-up of the electronic states", "method": {"name": "r²SCAN, with Löwdin's projections of the states", "program": "our DFT code", "known_error": "In our tests on 61 crystals, our DFT code and VASP agreed within 0.05 eV on a centre and 1 point on a share nine times in ten, but another choice of orbitals often changes a share by 10 to 60% of itself, and typically moves a centre by 0.1 eV, or by 0.3 for an early metal's d and 0.7 for a metal's p."}, "notes": ["Our DFT code projects the states on free atoms' orbitals, made orthogonal by Löwdin's method, and our own script averages over energy, so counts and shares are approximate.", "A shell's centre is the mean energy of the middle 80% of its filled states, over all its element's atoms, and its marks are the means around their 10% and 90% points. Its count includes its share of the bonds, so a formally empty shell has one too.", "Energies are from the Fermi level, and states are counted down to −12 eV, or −17 for Lu 5d and Al 3p. A shell may have gaps between its marks, so its centre is a mean and needn't be a level. Weight in a distant band can pull a mark far out, and the centre too.", "Densities of states are of both spins, and are converged to about 5%, except beside narrow peaks and in dips. Those at the Fermi level are averaged over about 0.1 eV, so beside a steep edge they take in its tail.", "The rest of the states lies in shells that aren't named, such as most elements' outer s, or in no orbital, as between the atoms. Most metals' empty p shells aren't projected on, so their neighbours' counts and shares take in part of that weight.", "The d shell of Lu is wide enough to take in part of the neighbours' states, so its weight in the filled states and at the Fermi level can be too high.", "r²SCAN puts Lu's filled 4f levels too high, so their centre is too shallow.", "These states are calculated without spin–orbit coupling, which would split Lu 4f."], "structure": {"cell": {"a": 8.71, "c": 5.062}, "sites": [["Lu", "2a", 0, 0, 0], ["Cu", "8f", 0.25, 0.25, 0.25], ["Al", "8i", 0.3475, 0, 0], ["Al", "8j", 0.2824, 0.5, 0]], "relaxed_in": "r²SCAN", "starting_structure": "a calculated one from the Materials Project"}, "values": {"filled_shells": {"Lu 5d": {"electrons_per_atom": 2.6, "centre_eV": -2.95, "lower_mark_eV": -7.2, "upper_mark_eV": -0.6}, "Lu 4f": {"electrons_per_atom": 14.0, "centre_eV": -5.32, "lower_mark_eV": -5.4, "upper_mark_eV": -5.2}, "Cu 3d": {"electrons_per_atom": 9.7, "centre_eV": -4.47, "lower_mark_eV": -5.6, "upper_mark_eV": -3.3}, "Al 3p": {"electrons_per_atom": 2.4, "centre_eV": -4.53, "lower_mark_eV": -8.8, "upper_mark_eV": -1.2}}, "states_at_the_fermi_level_per_eV_per_atom": 0.26, "mean_states_per_eV_per_atom_in_ranges_from_the_fermi_level": {"−1.5 to 0 eV": 0.24, "−0.3 to 0 eV": 0.22, "0 to 0.3 eV": 0.23, "0 to 1.5 eV": 0.41}, "shares_at_the_fermi_level_percent": {"Al 3p": 44, "Lu 5d": 17, "Cu 3d": 9, "the rest": 31}, "states_at_the_fermi_level_per_eV_per_atom_of_its_element": {"Lu 5d": 0.55, "Lu 4f": 0.002, "Cu 3d": 0.071, "Al 3p": 0.18}}, "ground_state": {"method": "r²SCAN", "program": "our DFT code", "energy_above_hull_meV_per_atom": 3, "magnetic_order": "none"}, "notes_on_the_results": {"notes": ["Within 1.5 eV of the Fermi level the density of states, per eV and atom and averaged over about 0.1 eV, is highest (0.54) at +1.05 eV. Within 1.5 eV of the Fermi level it is lowest (0.20) at −0.25 eV."]}, "run_times": {"this_property": ["Our DFT code, r²SCAN single point with density of states (13 atoms, 8×8×8 k-mesh, 15×15×15 k-mesh for the density of states): 21 s on 16 vCPUs (AMD EPYC)."]}}